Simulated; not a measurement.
{"material": "amorphous SiO₂/largely crystalline HfO₂ with an oxide layer of 75% Sr and 25% Ca", "family": "dipole layers between amorphous silica and largely crystalline hafnia", "design": {"dopant": "Sr", "codopant": "Ca", "share": 25}, "added_cations_1e14_per_cm2": {"Ca": 1.81, "Sr": 5.44}, "method": "Learned potentials made this structure. NEP89 quenched the two films, and PET-MAD relaxed them, and then, with every mass set to 25 u, melted the middle of the stack at 5000 K, held it at 3200 K for 4.5 ps, cooled it to 1400 K in 9 ps and then to 100 K, and relaxed it. r²SCAN at 500 eV (PAW, Γ point, dipole correction) then relaxed it for up to 12 steps, towards 0.12 eV/Å. Atoms tagged 0 stayed where the potentials put them, and those tagged 2 moved as one body. The undoped stacks' and crystalline oxides' values were calculated beforehand in the DFT code, with the same PAW files. A threshold shift is the vacuum step of a blank, which is the same stack with a layer of HfO₂, less this stack's.", "check_against_measurements": "This method missed its check: for six elements, differences between mean shifts were 0.32 V off, where 0.25 was allowed and predicting no change gives 0.44. That supports a large change's direction, and not its size. The other quantities are unchecked. No measured shift was compared for Ca. Measured with Sr alone, in other stacks: the most negative of five caps of unknown dose (Kirsch et al., Applied Physics Letters, 2008), whose shifts were 0.25 to 0.6 V in size (Sivasubramani et al., VLSI Symposium 2007).", "limits": "There is no silicon channel, gate metal or fixed charge, and the layer was put at the interface by hand. The potentials have no explicit long-range electrostatics. PET-MAD's energies favour large dipoles more than r²SCAN's do, so it probably exaggerates differences between layers. The slab's free faces can set its gap. The melt's height is fixed by an assumed volume for each oxide, which the added thickness mostly repeats.", "note": "This is one small glass. Its step scatters from glass to glass by 0.6 to 1.2 V, depending on the layer, so only the mean of many is a prediction. A state's shares are as the DFT code divides it among the atoms, and another division would give other shares.", "zero_of_the_shifts": "The blank only adds HfO₂ to HfO₂, which should shift nothing, yet its vacuum step lies 0.26 ± 0.05 V from that of the stack with no layer, for an unknown cause. So the zero of these shifts is unsure by about that much, and those from the blank were mostly more negative than the measured ones.", "threshold_shift_of_all_cells_V": {"mean": -1.085, "standard_error": 0.088, "cells": 127, "mean_from_the_stack_with_no_layer": -0.816}, "r2SCAN": {"vacuum_step_hafnia_less_silica_eV": -0.467, "slab_gap_eV": 4.017, "highest_filled_state_shares": {"O": 0.96, "Si": 0.0, "Hf": 0.04, "Sr": 0.0, "Ca": 0.0}, "lowest_empty_state_shares": {"O": 0.58, "Si": 0.05, "Hf": 0.19, "Sr": 0.12, "Ca": 0.05}, "threshold_shift_V": -0.994, "largest_force_left_eV_per_angstrom": 0.071, "dopants": {"Ca": {"effective_coordination_number": 5.5, "oxygen_bond_angstrom": 2.4, "share_of_its_oxygens_on_Si": 0.38, "share_of_its_oxygens_on_Hf": 0.85}, "Sr": {"effective_coordination_number": 5.41, "oxygen_bond_angstrom": 2.553, "share_of_its_oxygens_on_Si": 0.78, "share_of_its_oxygens_on_Hf": 0.56}}, "Si_O_Si_bridges": 38, "oxygens_on_one_Si": 20, "O_O_bonds": 0}, "structure_from_the_learned_potentials": {"cell_angstrom": [10.5, 10.5, 29.0], "elements": "O Si O O O O O O O O O O O Si Si Si O O Si Si O O O O Si Si O Si Si O Si O Si O O O O Si O Si Si O O O Si O O O O O Si O O O O O O O Si O Si O Si O O Si Si Si Si O O O Hf O O Hf Hf O O O O O O O O O O O O Hf O O O Hf O Hf O O O O O O Hf O Hf O O Hf Hf Hf O O Hf O O O Hf Hf O O O O Hf O Hf Hf O Hf O Hf O Hf O O Hf Hf O O O Hf O O O Hf O Sr Sr Ca O Sr O O Sr O Ca O O O Sr Sr", "tags": "0110011100010000110011011111000110010011100000101001011000011110001100111112112222211121222111121121222111221121222211221121212211222112221112121111111111111111", "positions_angstrom": [[9.02, 7.674, 6.066], [8.633, 10.492, 11.564], [3.52, 4.928, 11.281], [6.569, 7.898, 8.676], [5.704, 0.952, 7.718], [3.462, 7.526, 10.53], [10.151, 0.178, 12.024], [2.213, 4.105, 14.406], [7.184, 9.766, 6.128], [5.627, 4.313, 5.5], [6.888, 3.154, 7.385], [5.25, 9.645, 13.168], [9.786, 10.264, 6.026], [10.114, 6.482, 6.404], [3.222, 9.884, 6.346], [6.782, 3.162, 5.757], [10.005, 8.072, 12.956], [2.209, 4.444, 18.27], [4.653, 4.762, 6.766], [9.652, 3.538, 6.041], [5.738, 6.165, 10.418], [1.897, 9.4, 9.744], [3.261, 10.345, 7.898], [8.172, 1.344, 10.776], [6.378, 7.336, 16.238], [2.02, 7.772, 9.792], [2.66, 1.412, 10.03], [10.496, 6.823, 12.07], [9.175, 4.836, 8.663], [6.327, 1.685, 5.266], [5.993, 0.391, 6.194], [6.363, 10.126, 9.807], [6.181, 0.495, 13.358], [0.166, 2.249, 5.899], [3.303, 5.57, 6.341], [9.091, 5.913, 11.9], [5.41, 5.811, 7.732], [2.508, 6.942, 6.758], [5.904, 2.643, 9.772], [3.754, 4.487, 18.84], [7.484, 9.147, 9.286], [2.224, 7.022, 8.351], [3.272, 8.268, 6.266], [9.987, 6.098, 7.996], [8.67, 9.215, 6.557], [1.891, 0.118, 5.725], [8.408, 9.055, 10.73], [4.352, 3.371, 7.602], [7.56, 3.713, 11.537], [10.084, 5.055, 5.594], [0.534, 0.724, 6.428], [9.793, 4.278, 10.057], [1.067, 7.062, 6.047], [5.886, 1.575, 12.109], [3.336, 1.602, 16.541], [8.748, 9.251, 8.178], [8.274, 3.358, 5.185], [9.363, 3.619, 7.624], [5.638, 2.512, 8.191], [2.486, 6.816, 14.812], [6.884, 2.306, 11.022], [4.816, 6.943, 12.646], [9.104, 4.265, 11.567], [4.597, 10.316, 5.626], [0.81, 0.624, 8.058], [6.348, 6.304, 8.932], [1.541, 5.573, 14.403], [4.312, 6.275, 11.244], [2.168, 0.381, 8.948], [7.698, 5.417, 8.927], [7.668, 10.349, 12.916], [0.757, 7.168, 10.652], [8.584, 2.117, 16.767], [9.857, 6.169, 19.074], [7.335, 8.431, 20.096], [2.055, 0.803, 23.382], [9.173, 8.188, 19.164], [0.099, 3.683, 20.178], [3.804, 7.202, 23.814], [3.804, 10.008, 23.755], [7.303, 10.01, 23.762], [7.306, 1.952, 23.813], [3.805, 4.759, 23.76], [2.283, 9.633, 17.923], [7.297, 3.195, 20.145], [7.244, 5.966, 16.185], [9.045, 4.806, 21.806], [9.051, 9.883, 18.036], [9.054, 7.527, 21.999], [9.054, 0.805, 23.385], [5.553, 10.054, 21.801], [5.79, 7.859, 17.709], [6.798, 1.875, 17.664], [5.656, 2.446, 19.232], [0.365, 8.415, 20.133], [2.055, 6.053, 23.387], [0.4, 9.322, 15.393], [4.868, 3.845, 17.844], [9.044, 10.054, 21.801], [3.372, 9.463, 15.511], [7.303, 4.761, 23.768], [5.554, 4.805, 21.806], [5.556, 0.804, 23.386], [3.963, 3.47, 20.096], [8.695, 4.685, 19.779], [9.238, 7.473, 17.112], [3.804, 1.95, 23.812], [0.306, 3.39, 22.287], [0.756, 9.757, 13.404], [2.878, 10.333, 19.655], [2.052, 4.801, 21.804], [8.673, 3.64, 15.554], [3.807, 8.639, 22.284], [2.056, 2.275, 21.995], [5.555, 7.526, 22.001], [2.052, 10.05, 21.8], [0.902, 2.908, 18.545], [9.068, 9.308, 16.174], [0.302, 10.009, 23.752], [0.306, 7.202, 23.812], [3.94, 6.069, 19.152], [0.244, 5.489, 15.446], [0.305, 8.638, 22.283], [1.437, 0.948, 14.282], [7.305, 3.395, 22.29], [9.139, 5.437, 16.627], [7.306, 7.203, 23.815], [3.806, 3.39, 22.286], [0.262, 1.877, 16.874], [3.829, 8.219, 13.972], [0.306, 1.95, 23.812], [9.053, 6.056, 23.39], [5.557, 2.277, 22.001], [7.081, 5.856, 19.42], [5.715, 7.26, 19.685], [5.556, 6.054, 23.391], [9.055, 2.278, 21.999], [0.304, 4.76, 23.758], [9.295, 3.825, 17.984], [1.955, 0.336, 16.208], [4.593, 0.755, 19.181], [2.055, 7.524, 21.997], [2.436, 9.016, 12.761], [7.304, 8.644, 22.287], [7.226, 8.564, 15.526], [4.3, 10.065, 10.844], [3.108, 7.513, 17.1], [1.472, 6.262, 20.066], [5.881, 1.269, 14.706], [7.273, 7.732, 12.779], [1.026, 5.86, 12.868], [5.024, 7.179, 15.384], [1.853, 3.375, 11.327], [1.683, 1.407, 19.374], [0.183, 2.849, 14.524], [10.106, 3.439, 12.469], [8.654, 0.657, 15.5], [3.918, 8.56, 20.126], [4.424, 3.284, 15.368], [5.37, 0.018, 16.757]]}, "structure_after_r2SCAN": {"cell_angstrom": [10.5, 10.5, 29.0], "elements": "O Si O O O O O O O O O O O Si Si Si O O Si Si O O O O Si Si O Si Si O Si O Si O O O O Si O Si Si O O O Si O O O O O Si O O O O O O O Si O Si O Si O O Si Si Si Si O O O Hf O O Hf Hf O O O O O O O O O O O O Hf O O O Hf O Hf O O O O O O Hf O Hf O O Hf Hf Hf O O Hf O O O Hf Hf O O O O Hf O Hf Hf O Hf O Hf O Hf O O Hf Hf O O O Hf O O O Hf O Sr Sr Ca O Sr O O Sr O Ca O O O Sr Sr", "tags": "0110011100010000110011011111000110010011100000101001011000011110001100111112112222211121222111121121222111221121222211221121212211222112221112121111111111111111", "positions_angstrom": [[9.02, 7.674, 6.066], [8.767, 10.5, 11.502], [3.521, 4.973, 11.245], [6.569, 7.898, 8.676], [5.704, 0.952, 7.718], [3.536, 7.552, 10.482], [10.303, 0.165, 11.913], [2.46, 4.079, 14.307], [7.184, 9.766, 6.128], [5.627, 4.313, 5.5], [6.888, 3.154, 7.385], [5.447, 9.621, 13.115], [9.786, 10.264, 6.026], [10.114, 6.482, 6.404], [3.222, 9.884, 6.346], [6.782, 3.162, 5.757], [10.122, 8.093, 12.963], [2.767, 4.319, 18.145], [4.653, 4.762, 6.766], [9.652, 3.538, 6.041], [5.765, 6.111, 10.4], [1.911, 9.403, 9.747], [3.261, 10.345, 7.898], [8.27, 1.34, 10.701], [6.746, 7.313, 16.126], [2.068, 7.776, 9.795], [2.698, 1.413, 10.009], [10.614, 6.819, 12.115], [9.175, 4.836, 8.663], [6.327, 1.685, 5.266], [5.993, 0.391, 6.194], [6.396, 10.136, 9.799], [6.356, 0.478, 13.313], [0.166, 2.249, 5.899], [3.303, 5.57, 6.341], [9.216, 5.895, 11.955], [5.41, 5.811, 7.732], [2.508, 6.942, 6.758], [5.96, 2.644, 9.764], [4.304, 4.345, 18.734], [7.502, 9.136, 9.292], [2.224, 7.022, 8.351], [3.272, 8.268, 6.266], [9.987, 6.098, 7.996], [8.67, 9.215, 6.557], [1.891, 0.118, 5.725], [8.459, 9.058, 10.704], [4.352, 3.371, 7.602], [7.655, 3.693, 11.538], [10.084, 5.055, 5.594], [0.534, 0.724, 6.428], [9.827, 4.294, 10.044], [1.067, 7.062, 6.047], [6.002, 1.561, 12.086], [3.566, 1.6, 16.506], [8.748, 9.251, 8.178], [8.274, 3.358, 5.185], [9.363, 3.619, 7.624], [5.638, 2.512, 8.191], [2.77, 6.756, 14.836], [6.978, 2.294, 10.988], [4.926, 6.948, 12.588], [9.196, 4.259, 11.578], [4.597, 10.316, 5.626], [0.81, 0.624, 8.058], [6.348, 6.304, 8.932], [1.795, 5.545, 14.392], [4.358, 6.292, 11.216], [2.168, 0.381, 8.948], [7.698, 5.417, 8.927], [7.852, 10.388, 12.879], [0.836, 7.148, 10.673], [8.985, 2.003, 16.751], [10.37, 6.083, 18.944], [7.864, 8.312, 20.007], [2.61, 0.689, 23.28], [9.697, 8.107, 19.085], [0.674, 3.64, 20.062], [4.359, 7.087, 23.712], [4.358, 9.894, 23.653], [7.857, 9.896, 23.66], [7.86, 1.838, 23.711], [4.359, 4.645, 23.658], [2.681, 9.553, 17.837], [7.832, 3.112, 20.058], [7.577, 5.928, 16.026], [9.599, 4.692, 21.704], [9.586, 9.8, 17.97], [9.608, 7.413, 21.897], [9.608, 0.691, 23.283], [6.108, 9.94, 21.699], [6.205, 7.802, 17.619], [7.257, 1.638, 17.694], [6.156, 2.278, 19.237], [0.93, 8.305, 20.023], [2.609, 5.939, 23.285], [0.754, 9.244, 15.3], [5.407, 3.645, 17.77], [9.598, 9.94, 21.699], [3.7, 9.458, 15.463], [7.857, 4.647, 23.666], [6.108, 4.691, 21.704], [6.11, 0.69, 23.284], [4.48, 3.362, 20.02], [9.225, 4.59, 19.692], [9.533, 7.396, 17.062], [4.359, 1.835, 23.71], [0.86, 3.276, 22.185], [0.94, 9.784, 13.324], [3.279, 10.204, 19.585], [2.607, 4.687, 21.702], [8.959, 3.546, 15.556], [4.361, 8.525, 22.182], [2.61, 2.161, 21.893], [6.109, 7.412, 21.899], [2.606, 9.936, 21.697], [1.41, 2.812, 18.417], [9.445, 9.221, 16.115], [0.857, 9.895, 23.65], [0.86, 7.087, 23.71], [4.509, 5.924, 19.042], [0.526, 5.404, 15.447], [0.86, 8.524, 22.181], [1.684, 0.921, 14.2], [7.859, 3.281, 22.188], [9.429, 5.356, 16.612], [7.86, 7.089, 23.713], [4.36, 3.276, 22.184], [0.652, 1.76, 16.806], [4.014, 8.202, 13.948], [0.861, 1.836, 23.71], [9.608, 5.942, 23.288], [6.111, 2.163, 21.899], [7.63, 5.769, 19.216], [6.24, 7.154, 19.581], [6.11, 5.94, 23.288], [9.609, 2.164, 21.896], [0.858, 4.646, 23.656], [9.757, 3.706, 17.919], [2.24, 0.278, 16.152], [4.98, 0.658, 19.125], [2.609, 7.41, 21.895], [2.616, 9.003, 12.728], [7.859, 8.53, 22.185], [7.594, 8.54, 15.426], [4.341, 10.069, 10.86], [3.574, 7.454, 17.108], [1.971, 6.087, 19.978], [6.106, 1.238, 14.677], [7.404, 7.756, 12.836], [1.184, 5.906, 12.909], [5.382, 7.222, 15.267], [1.894, 3.404, 11.203], [2.106, 1.302, 19.287], [0.456, 2.831, 14.47], [10.227, 3.431, 12.442], [9.033, 0.573, 15.446], [4.422, 8.446, 20.003], [4.679, 3.232, 15.287], [5.666, -0.02, 16.713]]}, "run_times": ["melt and quench of 2 cells with the learned potential PET-MAD, 64 runs (160 atoms): 2,532 to 5,174 s each on 4 vCPUs (AMD EPYC, Intel Xeon).", "r²SCAN relaxation, 127 runs (160 atoms): 103 to 1,049 s each on 16 vCPUs (AMD EPYC, Intel Xeon).", "HSE06 single point, 4 runs (160 atoms): 415 to 643 s each on 16 vCPUs (AMD EPYC)."]}